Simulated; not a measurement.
{"formula": "Ta5Ga2Sn", "space_group": "Fmmm", "property": "Bader charges", "method": {"name": "r²SCAN, with Bader's analysis of the density", "program": "our DFT code", "known_error": "In our tests on over 100 crystals, our DFT code's and VASP's mean charges of an element differed by 0.01 e in the median, and by about 0.3 e at most, in perchlorates, where our DFT code's match a calculation with all the electrons."}, "notes": ["Sites are numbered by element in the order of the structure's list, and are given only where an element's atoms differ by 0.05 e or more.", "A Bader charge is not an oxidation state: in a salt it's usually smaller, and in an alloy it also counts how the atoms share the space.", "Our own script averages the atoms' charges, and gives any maximum of the density on a bond between two like atoms of a non-metal or metalloid to those atoms.", "Electrons between the atoms, as in an electride, count as an atom's unless the density has a maximum there.", "The values leave out spin–orbit coupling.", "The remaining notes are on the crystal's structure and ground state.", "r²SCAN puts grey tin, the reference for Sn, about 0.1 eV per atom too far below white tin, the metal (against the real difference in Mehl et al., arXiv:2010.07168). So a metal's formation energy can be about 0.1 eV too high for each Sn atom, as our fit to measured intermetallics also finds, with a wide scatter. That changes its energy above the hull only where elemental Sn is a competing phase."], "structure": {"cell": {"a": 5.15, "b": 14.565, "c": 14.807}, "sites": [["Ta", "8g", 0.2456, 0, 0], ["Ta", "16m", 0, 0.1057, 0.17], ["Ta", "16m", 0, 0.1822, 0.399], ["Ga", "8f", 0.25, 0.25, 0.25], ["Ga", "8h", 0, 0.165, 0], ["Sn", "8i", 0, 0, 0.3302]], "relaxed_in": "r²SCAN", "starting_structure": "a calculated one from the Materials Project"}, "values": {"mean_charges_e": {"Ta": 0.57, "Ga": -0.94, "Sn": -0.95}, "charges_of_unlike_sites_e": {"Ta1": 0.46, "Ta2": 0.56, "Ta3": 0.63}, "mean_basin_volumes_Å3": {"Ta": 16.9, "Ga": 16.5, "Sn": 21.5}}, "ground_state": {"method": "r²SCAN", "program": "our DFT code", "energy_above_hull_meV_per_atom": 16, "magnetic_order": "none"}, "run_times": {"this_property": ["Our DFT code, r²SCAN single point with Bader charges (16 atoms, 320 k-points): 39 s on 16 vCPUs (Intel Xeon)."]}}